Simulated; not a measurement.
{"material": "amorphous Al₀.₇Hf₀.₃O₁N₀.₄₃ on 4H-SiC", "family": "amorphous insulators on GaN and silicon carbide", "design": {"channel": "4H-SiC", "host": "Al", "guest": "Hf", "share": 0.3, "nitrogen": 0.3}, "what": "one periodic stack of amorphous Al₀.₇Hf₀.₃O₁N₀.₄₃ and 4H-SiC(0001), with two interfaces", "formula": "Al33Hf14C120H24N23O55Si120", "method": "Quenched from the melt with the learned potential PET-MAD, and partly relaxed in r²SCAN with the channel's inner planes held. The barriers use this stack's line-up, HSE06 edges for the channel, and dielectric-dependent PBE0 edges for the vibrating glass. The channel is two mirrored halves, whose backs are capped with hydrogen and face each other across a gap.", "check_against_measurements": {"summary": "Barriers for holes were compared with 18 photoemission values from three groups, mostly of simple oxides on GaN. A change of insulator within one group's values was 0.63 eV off, against 1.03 eV for predicting no change, but among the metal oxides alone it was hardly better than predicting no change. Barriers for electrons failed the same check (1.6 eV off, no better than no change), and oxynitrides, the interface's own dipole and the other properties are unchecked.", "properties": {"barrier for holes": {"bar": "missed, with an error in a change of 0.63 eV, where 0.5 was allowed and predicting no change gives 1.03", "least_change_taken_as_resolved": "0.65 eV"}}, "failed": {"barrier for electrons": "an error in a change of 1.63 eV, against a bar of 0.50 and 1.60 for predicting no change"}}, "known_limit": "Against 12 measured cases on GaN and SiC, ten of this method's conduction edges were within about 0.8 eV, as often high as low. MgO's was about 3 eV too low, and that of an oxide of Al and Ti 1.5 eV too high. So a change in the barrier for electrons between insulators was no better than predicting none.", "caveats": ["By our own rule, a cell is partly crystallised if its cations' strongest Bragg peak is over half a perfect crystal's. Glassy ones have 0.15 to 0.4 of it, and some lie between.", "The hybrid's gaps of these glasses can miss those of real films by about 2 eV either way. Silica's is 9.9 eV against a measured 8.9 (Afanas'ev and Stesmans, 2000), and MgO's barriers on GaN are 2.3 eV for holes and 0.1 for electrons, against a measured 1.2 and 2.8 (Supardan and colleagues, 2019)."], "against_photoemission": "This very pair wasn't compared. In the check's Al₂Hf₂O₇ on 4H-SiC, the insulator's conduction edge over the channel's valence edge is 0.24 eV below one group's measured value, and the barrier for holes is 1.01 eV above one group's measured value. Nitrogen moves the valence edge, and this design may miss by another amount.", "quench_ps": 13.8, "partly_crystallised": false, "strongest_bragg_peak_of_the_cations": 0.293, "barriers_ev": {"electrons": 0.717, "holes": 1.208}, "r2scan_gap_at_one_k_point_ev": 3.013, "largest_force_left_ev_angstrom": 0.062, "structure_from_learned_potential": {"lattice_angstrom": [[9.228, 5.328, 0.0], [-9.228, 5.328, 0.0], [0.0, 0.0, 45.481]], "sites_fractional": [["Si", 0.0008, 0.5042, 0.6051], ["Si", 0.1678, 0.8389, 0.6041], ["Si", 0.0024, 0.0033, 0.6028], ["Si", 0.1648, 0.3356, 0.6034], ["Si", 0.336, 0.672, 0.6046], ["Si", 0.3375, 0.177, 0.6026], ["Si", 0.5015, 0.5082, 0.6008], ["Si", 0.6703, 0.8403, 0.6017], ["Si", 0.5004, 0.0036, 0.6024], ["Si", 0.6681, 0.3415, 0.6043], ["Si", 0.8399, 0.6729, 0.6013], ["Si", 0.838, 0.1707, 0.6014], ["C", 0.1682, 0.6706, 0.5903], ["C", 0.3353, 0.0066, 0.5897], ["C", 0.1689, 0.1715, 0.5891], ["C", 0.3315, 0.5036, 0.5892], ["C", 0.5017, 0.8372, 0.5891], ["C", 0.5035, 0.3402, 0.589], ["C", 0.6709, 0.6735, 0.5885], ["C", 0.8357, 0.0039, 0.588], ["C", 0.6684, 0.1721, 0.5902], ["C", 0.8351, 0.5029, 0.5894], ["C", 0.0044, 0.8389, 0.588], ["C", 0.0014, 0.339, 0.589], ["Si", 0.1666, 0.667, 0.5482], ["Si", 0.3331, 0.0008, 0.5476], ["Si", 0.1669, 0.1674, 0.5474], ["Si", 0.3321, 0.5005, 0.5475], ["Si", 0.4999, 0.8336, 0.5473], ["Si", 0.5007, 0.3342, 0.5472], ["Si", 0.6677, 0.6681, 0.5469], ["Si", 0.8337, 0.0003, 0.5468], ["Si", 0.6669, 0.1678, 0.5476], ["Si", 0.8339, 0.5002, 0.5476], ["Si", 0.0012, 0.8344, 0.5471], ["Si", 0.0005, 0.3348, 0.5474], ["C", 0.1667, 0.5, 0.5335], ["C", 0.3333, 0.8333, 0.5335], ["C", 0.1667, 1.0, 0.5335], ["C", 0.3333, 0.3333, 0.5335], ["C", 0.5, 0.6667, 0.5335], ["C", 0.5, 0.1667, 0.5335], ["C", 0.6667, 0.5, 0.5335], ["C", 0.8333, 0.8333, 0.5335], ["C", 0.6667, 1.0, 0.5335], ["C", 0.8333, 0.3333, 0.5335], ["C", 0.0, 0.6667, 0.5335], ["C", 0.0, 0.1667, 0.5335], ["Si", 0.1667, 0.5, 0.4918], ["Si", 0.3333, 0.8333, 0.4918], ["Si", 0.1667, 1.0, 0.4918], ["Si", 0.3333, 0.3333, 0.4918], ["Si", 0.5, 0.6667, 0.4918], ["Si", 0.5, 0.1667, 0.4918], ["Si", 0.6667, 0.5, 0.4918], ["Si", 0.8333, 0.8333, 0.4918], ["Si", 0.6667, 1.0, 0.4918], ["Si", 0.8333, 0.3333, 0.4918], ["Si", 0.0, 0.6667, 0.4918], ["Si", 0.0, 0.1667, 0.4918], ["C", 0.1667, 0.6667, 0.478], ["C", 0.3333, 0.0, 0.478], ["C", 0.1667, 0.1667, 0.478], ["C", 0.3333, 0.5, 0.478], ["C", 0.5, 0.8333, 0.478], ["C", 0.5, 0.3333, 0.478], ["C", 0.6667, 0.6667, 0.478], ["C", 0.8333, 0.0, 0.478], ["C", 0.6667, 0.1667, 0.478], ["C", 0.8333, 0.5, 0.478], ["C", 0.0, 0.8333, 0.478], ["C", 0.0, 0.3333, 0.478], ["Si", 0.1667, 0.6667, 0.4364], ["Si", 0.3333, 0.0, 0.4364], ["Si", 0.1667, 0.1667, 0.4364], ["Si", 0.3333, 0.5, 0.4364], ["Si", 0.5, 0.8333, 0.4364], ["Si", 0.5, 0.3333, 0.4364], ["Si", 0.6667, 0.6667, 0.4364], ["Si", 0.8333, 0.0, 0.4364], ["Si", 0.6667, 0.1667, 0.4364], ["Si", 0.8333, 0.5, 0.4364], ["Si", 0.0, 0.8333, 0.4364], ["Si", 0.0, 0.3333, 0.4364], ["C", 1.0, 0.5, 0.4227], ["C", 0.1667, 0.8333, 0.4227], ["C", 0.0, 0.0, 0.4227], ["C", 0.1667, 0.3333, 0.4227], ["C", 0.3333, 0.6667, 0.4227], ["C", 0.3333, 0.1667, 0.4227], ["C", 0.5, 0.5, 0.4227], ["C", 0.6667, 0.8333, 0.4227], ["C", 0.5, 1.0, 0.4227], ["C", 0.6667, 0.3333, 0.4227], ["C", 0.8333, 0.6667, 0.4227], ["C", 0.8333, 0.1667, 0.4227], ["Si", 1.0, 0.5, 0.3811], ["Si", 0.1667, 0.8333, 0.3811], ["Si", 0.0, 0.0, 0.3811], ["Si", 0.1667, 0.3333, 0.3811], ["Si", 0.3333, 0.6667, 0.3811], ["Si", 0.3333, 0.1667, 0.3811], ["Si", 0.5, 0.5, 0.3811], ["Si", 0.6667, 0.8333, 0.3811], ["Si", 0.5, 1.0, 0.3811], ["Si", 0.6667, 0.3333, 0.3811], ["Si", 0.8333, 0.6667, 0.3811], ["Si", 0.8333, 0.1667, 0.3811], ["C", 0.1667, 0.6667, 0.3672], ["C", 0.3333, 0.0, 0.3672], ["C", 0.1667, 0.1667, 0.3672], ["C", 0.3333, 0.5, 0.3672], ["C", 0.5, 0.8333, 0.3672], ["C", 0.5, 0.3333, 0.3672], ["C", 0.6667, 0.6667, 0.3672], ["C", 0.8333, 0.0, 0.3672], ["C", 0.6667, 0.1667, 0.3672], ["C", 0.8333, 0.5, 0.3672], ["C", 0.0, 0.8333, 0.3672], ["C", 0.0, 0.3333, 0.3672], ["H", 0.1667, 0.6667, 0.3437], ["H", 0.3333, 0.0, 0.3437], ["H", 0.1667, 0.1667, 0.3437], ["H", 0.3333, 0.5, 0.3437], ["H", 0.5, 0.8333, 0.3437], ["H", 0.5, 0.3333, 0.3437], ["H", 0.6667, 0.6667, 0.3437], ["H", 0.8333, 0.0, 0.3437], ["H", 0.6667, 0.1667, 0.3437], ["H", 0.8333, 0.5, 0.3437], ["H", 0.0, 0.8333, 0.3437], ["H", 0.0, 0.3333, 0.3437], ["Si", 0.9992, 0.5008, 0.9997], ["Si", 0.1622, 0.828, 0.9998], ["Si", 0.996, 0.9983, 0.999], ["Si", 0.1665, 0.3323, 0.9993], ["Si", 0.3301, 0.6655, 0.9993], ["Si", 0.3325, 0.1668, 0.9992], ["Si", 0.4977, 0.5002, 0.0015], ["Si", 0.6653, 0.8382, 0.001], ["Si", 0.498, 0.002, 0.9994], ["Si", 0.6675, 0.3382, 0.0004], ["Si", 0.8291, 0.6637, 0.0007], ["Si", 0.8326, 0.1677, 0.9991], ["C", 0.1649, 0.6652, 0.0142], ["C", 0.3299, 0.9986, 0.0134], ["C", 0.1647, 0.165, 0.0131], ["C", 0.3318, 0.4998, 0.0138], ["C", 0.4977, 0.8342, 0.0138], ["C", 0.499, 0.334, 0.0141], ["C", 0.6647, 0.6683, 0.0133], ["C", 0.8324, 0.0017, 0.0142], ["C", 0.6659, 0.1693, 0.0129], ["C", 0.833, 0.5011, 0.0142], ["C", 0.9965, 0.8308, 0.0134], ["C", 0.9996, 0.3337, 0.0128], ["Si", 0.1666, 0.6666, 0.0554], ["Si", 0.3326, 0.9996, 0.055], ["Si", 0.1662, 0.1662, 0.0549], ["Si", 0.3328, 0.4999, 0.0554], ["Si", 0.4994, 0.8337, 0.0553], ["Si", 0.4994, 0.3329, 0.0556], ["Si", 0.6665, 0.6672, 0.0556], ["Si", 0.8334, 0.0007, 0.0554], ["Si", 0.6665, 0.167, 0.055], ["Si", 0.8337, 0.5003, 0.0556], ["Si", 0.9997, 0.833, 0.0552], ["Si", 0.0001, 0.3333, 0.0548], ["C", 0.1667, 0.5, 0.0691], ["C", 0.3333, 0.8333, 0.0691], ["C", 0.1667, 1.0, 0.0691], ["C", 0.3333, 0.3333, 0.0691], ["C", 0.5, 0.6667, 0.0691], ["C", 0.5, 0.1667, 0.0691], ["C", 0.6667, 0.5, 0.0691], ["C", 0.8333, 0.8333, 0.0691], ["C", 0.6667, 1.0, 0.0691], ["C", 0.8333, 0.3333, 0.0691], ["C", 0.0, 0.6667, 0.0691], ["C", 0.0, 0.1667, 0.0691], ["Si", 0.1667, 0.5, 0.1107], ["Si", 0.3333, 0.8333, 0.1107], ["Si", 0.1667, 1.0, 0.1107], ["Si", 0.3333, 0.3333, 0.1107], ["Si", 0.5, 0.6667, 0.1107], ["Si", 0.5, 0.1667, 0.1107], ["Si", 0.6667, 0.5, 0.1107], ["Si", 0.8333, 0.8333, 0.1107], ["Si", 0.6667, 1.0, 0.1107], ["Si", 0.8333, 0.3333, 0.1107], ["Si", 0.0, 0.6667, 0.1107], ["Si", 0.0, 0.1667, 0.1107], ["C", 0.1667, 0.6667, 0.1246], ["C", 0.3333, 0.0, 0.1246], ["C", 0.1667, 0.1667, 0.1246], ["C", 0.3333, 0.5, 0.1246], ["C", 0.5, 0.8333, 0.1246], ["C", 0.5, 0.3333, 0.1246], ["C", 0.6667, 0.6667, 0.1246], ["C", 0.8333, 0.0, 0.1246], ["C", 0.6667, 0.1667, 0.1246], ["C", 0.8333, 0.5, 0.1246], ["C", 0.0, 0.8333, 0.1246], ["C", 0.0, 0.3333, 0.1246], ["Si", 0.1667, 0.6667, 0.1661], ["Si", 0.3333, 0.0, 0.1661], ["Si", 0.1667, 0.1667, 0.1661], ["Si", 0.3333, 0.5, 0.1661], ["Si", 0.5, 0.8333, 0.1661], ["Si", 0.5, 0.3333, 0.1661], ["Si", 0.6667, 0.6667, 0.1661], ["Si", 0.8333, 0.0, 0.1661], ["Si", 0.6667, 0.1667, 0.1661], ["Si", 0.8333, 0.5, 0.1661], ["Si", 0.0, 0.8333, 0.1661], ["Si", 0.0, 0.3333, 0.1661], ["C", 1.0, 0.5, 0.1798], ["C", 0.1667, 0.8333, 0.1798], ["C", 0.0, 0.0, 0.1798], ["C", 0.1667, 0.3333, 0.1798], ["C", 0.3333, 0.6667, 0.1798], ["C", 0.3333, 0.1667, 0.1798], ["C", 0.5, 0.5, 0.1798], ["C", 0.6667, 0.8333, 0.1798], ["C", 0.5, 1.0, 0.1798], ["C", 0.6667, 0.3333, 0.1798], ["C", 0.8333, 0.6667, 0.1798], ["C", 0.8333, 0.1667, 0.1798], ["Si", 1.0, 0.5, 0.2214], ["Si", 0.1667, 0.8333, 0.2214], ["Si", 0.0, 0.0, 0.2214], ["Si", 0.1667, 0.3333, 0.2214], ["Si", 0.3333, 0.6667, 0.2214], ["Si", 0.3333, 0.1667, 0.2214], ["Si", 0.5, 0.5, 0.2214], ["Si", 0.6667, 0.8333, 0.2214], ["Si", 0.5, 1.0, 0.2214], ["Si", 0.6667, 0.3333, 0.2214], ["Si", 0.8333, 0.6667, 0.2214], ["Si", 0.8333, 0.1667, 0.2214], ["C", 0.1667, 0.6667, 0.2353], ["C", 0.3333, 0.0, 0.2353], ["C", 0.1667, 0.1667, 0.2353], ["C", 0.3333, 0.5, 0.2353], ["C", 0.5, 0.8333, 0.2353], ["C", 0.5, 0.3333, 0.2353], ["C", 0.6667, 0.6667, 0.2353], ["C", 0.8333, 0.0, 0.2353], ["C", 0.6667, 0.1667, 0.2353], ["C", 0.8333, 0.5, 0.2353], ["C", 0.0, 0.8333, 0.2353], ["C", 0.0, 0.3333, 0.2353], ["H", 0.1667, 0.6667, 0.2588], ["H", 0.3333, 0.0, 0.2588], ["H", 0.1667, 0.1667, 0.2588], ["H", 0.3333, 0.5, 0.2588], ["H", 0.5, 0.8333, 0.2588], ["H", 0.5, 0.3333, 0.2588], ["H", 0.6667, 0.6667, 0.2588], ["H", 0.8333, 0.0, 0.2588], ["H", 0.6667, 0.1667, 0.2588], ["H", 0.8333, 0.5, 0.2588], ["H", 0.0, 0.8333, 0.2588], ["H", 0.0, 0.3333, 0.2588], ["O", 0.1441, 0.3243, 0.6395], ["O", 0.7167, 0.0743, 0.7378], ["O", 0.8737, 0.1336, 0.8039], ["O", 0.5646, 0.7783, 0.7546], ["N", 0.3441, 0.1674, 0.961], ["Al", 0.8169, 0.3945, 0.6651], ["O", 0.8483, 0.045, 0.6889], ["O", 0.8457, 0.1627, 0.6378], ["O", 0.3407, 0.3409, 0.7503], ["O", 0.3733, 0.0418, 0.9126], ["O", 0.8285, 0.1546, 0.9633], ["Al", 0.6893, 0.751, 0.8417], ["N", 0.1731, 0.8466, 0.6421], ["O", 0.0255, 0.1812, 0.7392], ["Al", 0.8784, 0.2097, 0.7158], ["O", 0.8569, 0.5481, 0.6869], ["Hf", 0.4917, 0.4175, 0.6734], ["Al", 0.0155, 0.7582, 0.8754], ["Al", 0.0127, 0.1208, 0.7838], ["O", 0.7025, 0.8033, 0.8044], ["Al", 0.5063, 0.6932, 0.6672], ["O", 0.502, 0.522, 0.6362], ["O", 0.3849, 0.7466, 0.811], ["O", 0.675, 0.4241, 0.8472], ["N", 0.9239, 0.9394, 0.7672], ["O", 0.9114, 0.3268, 0.8534], ["O", 0.3524, 0.2242, 0.852], ["O", 0.8559, 0.6875, 0.6371], ["Al", 0.0638, 0.484, 0.8697], ["Hf", 0.2179, 0.3133, 0.7134], ["O", 0.1643, 0.9263, 0.8606], ["N", 0.4873, 0.8031, 0.9084], ["Hf", 0.342, 0.3404, 0.9389], ["Al", 0.7094, 0.978, 0.812], ["O", 0.8009, 0.9653, 0.9089], ["Hf", 0.1752, 0.5246, 0.6699], ["Al", 0.7332, 0.7943, 0.7657], ["O", 0.4431, 0.9492, 0.8597], ["O", 0.754, 0.2332, 0.6867], ["Al", 0.4312, 0.0374, 0.7725], ["O", 0.0138, 0.6884, 0.7738], ["O", 0.3469, 0.1972, 0.6396], ["N", 0.2983, 0.9785, 0.8036], ["Al", 0.4192, 0.9225, 0.8214], ["Hf", 0.0934, 0.8955, 0.7783], ["O", 0.6853, 0.165, 0.9039], ["O", 0.7867, 0.7408, 0.7333], ["O", 0.6548, 0.6578, 0.9146], ["O", 0.9512, 0.8204, 0.686], ["Hf", 0.5749, 0.2065, 0.932], ["Al", 0.4809, 0.309, 0.7348], ["Al", 0.2494, 0.8577, 0.7188], ["Al", 0.8374, 0.4369, 0.8375], ["Al", 0.5549, 0.9037, 0.729], ["O", 0.1682, 0.7559, 0.8987], ["Al", 0.7636, 0.6276, 0.7042], ["N", 0.15, 0.8224, 0.9609], ["O", 0.676, 0.3631, 0.9641], ["O", 0.6668, 0.3516, 0.6411], ["Al", 0.2996, 0.9207, 0.8836], ["O", 0.0417, 0.3256, 0.6916], ["N", 0.3472, 0.6821, 0.6427], ["Al", 0.8072, 0.8079, 0.899], ["N", 0.3323, 0.6701, 0.9618], ["N", 0.4878, 0.998, 0.9611], ["Al", 0.9992, 0.1625, 0.6604], ["N", 0.5152, 0.613, 0.8576], ["O", 0.9559, 0.7953, 0.9111], ["N", 0.891, 0.4003, 0.7998], ["Al", 0.3676, 0.5859, 0.8303], ["Al", 0.3368, 0.8392, 0.6636], ["Al", 0.4925, 0.8311, 0.948], ["O", 0.6617, 0.8551, 0.9639], ["O", 0.6987, 0.9269, 0.8495], ["Al", 0.2858, 0.4271, 0.7768], ["O", 0.3685, 0.2434, 0.7006], ["Hf", 0.5066, 0.3999, 0.8692], ["O", 0.4197, 0.5172, 0.8016], ["O", 0.3376, 0.9786, 0.6881], ["N", 0.1729, 0.6949, 0.6915], ["Al", 0.3851, 0.7256, 0.7702], ["O", 0.8881, 0.3504, 0.7403], ["N", 0.1479, 0.9445, 0.7353], ["O", 0.3602, 0.4499, 0.9022], ["O", 0.5001, 0.9952, 0.639], ["O", 0.506, 0.4964, 0.9641], ["N", 0.5847, 0.036, 0.7986], ["Hf", 0.0265, 0.517, 0.765], ["Hf", 0.7272, 0.2197, 0.7719], ["Hf", 0.9721, 0.9602, 0.7226], ["N", 0.9965, 0.0016, 0.6404], ["Al", 0.0016, 0.3253, 0.8194], ["O", 0.84, 0.7714, 0.8625], ["Al", 0.4851, 0.6368, 0.8973], ["O", 0.6788, 0.8469, 0.6392], ["N", 0.3848, 0.8786, 0.7477], ["Al", 0.6605, 0.5248, 0.9406], ["Hf", 0.1571, 0.6271, 0.9358], ["O", 0.0008, 0.5095, 0.964], ["N", 0.3568, 0.4939, 0.687], ["O", 0.1022, 0.0563, 0.809], ["O", 0.6655, 0.6725, 0.6777], ["Al", 0.8323, 0.0076, 0.9473], ["Al", 0.0154, 0.6879, 0.6655], ["O", 0.1103, 0.1277, 0.6889], ["Hf", 0.6708, 0.0362, 0.6672], ["N", 0.2304, 0.5497, 0.7601], ["Al", 0.3121, 0.9879, 0.9494], ["N", 0.523, 0.8553, 0.6893], ["O", 0.821, 0.6587, 0.9629], ["Hf", 0.2095, 0.0365, 0.6659], ["O", 0.6071, 0.4567, 0.7127], ["N", 0.9736, 0.9775, 0.9616], ["O", 0.9774, 0.591, 0.8584], ["N", 0.5474, 0.2215, 0.7585], ["N", 0.9943, 0.5051, 0.6436], ["O", 0.1879, 0.3372, 0.9635], ["Al", 0.2382, 0.0673, 0.8323], ["O", 0.1788, 0.4874, 0.8407], ["Al", 0.985, 0.8223, 0.9492], ["Al", 0.8343, 0.8239, 0.6562], ["Hf", 0.6268, 0.9792, 0.8857], ["O", 0.1234, 0.3055, 0.7947], ["O", 0.1078, 0.482, 0.9055], ["N", 0.5519, 0.3689, 0.9139]]}, "structure_after_r2scan": {"lattice_angstrom": [[9.228, 5.328, 0.0], [-9.228, 5.328, 0.0], [0.0, 0.0, 45.481]], "sites_fractional": [["Si", 0.9997, 0.5002, 0.6049], ["Si", 0.1676, 0.8344, 0.604], ["Si", 0.0015, 0.9998, 0.6025], ["Si", 0.1639, 0.3318, 0.603], ["Si", 0.3357, 0.6677, 0.6043], ["Si", 0.3354, 0.1723, 0.6029], ["Si", 0.502, 0.5062, 0.6013], ["Si", 0.6702, 0.8376, 0.6015], ["Si", 0.5001, 1.0, 0.6023], ["Si", 0.6671, 0.338, 0.6042], ["Si", 0.8395, 0.6701, 0.6014], ["Si", 0.8375, 0.1672, 0.6014], ["C", 0.1678, 0.6668, 0.5901], ["C", 0.3351, 0.0037, 0.5898], ["C", 0.1685, 0.1684, 0.589], ["C", 0.332, 0.5001, 0.5893], ["C", 0.5013, 0.8342, 0.5889], ["C", 0.502, 0.3371, 0.5895], ["C", 0.6705, 0.6705, 0.5885], ["C", 0.8353, 0.0013, 0.5877], ["C", 0.6681, 0.1695, 0.5903], ["C", 0.834, 0.5001, 0.5894], ["C", 0.0039, 0.8356, 0.5879], ["C", 0.0006, 0.3357, 0.5888], ["Si", 0.1665, 0.6662, 0.5482], ["Si", 0.3331, 0.0004, 0.5477], ["Si", 0.1669, 0.1668, 0.5474], ["Si", 0.3322, 0.4998, 0.5475], ["Si", 0.4999, 0.8331, 0.5473], ["Si", 0.5003, 0.3337, 0.5474], ["Si", 0.6676, 0.6677, 0.547], ["Si", 0.8337, 0.9999, 0.5468], ["Si", 0.6669, 0.1674, 0.5477], ["Si", 0.8337, 0.4997, 0.5476], ["Si", 0.0011, 0.8338, 0.5471], ["Si", 0.0003, 0.3343, 0.5474], ["C", 0.1667, 0.5, 0.5335], ["C", 0.3333, 0.8333, 0.5335], ["C", 0.1667, 1.0, 0.5335], ["C", 0.3333, 0.3333, 0.5335], ["C", 0.5, 0.6667, 0.5335], ["C", 0.5, 0.1667, 0.5335], ["C", 0.6667, 0.5, 0.5335], ["C", 0.8333, 0.8333, 0.5335], ["C", 0.6667, 1.0, 0.5335], ["C", 0.8333, 0.3333, 0.5335], ["C", 0.0, 0.6667, 0.5335], ["C", 0.0, 0.1667, 0.5335], ["Si", 0.1667, 0.5, 0.4918], ["Si", 0.3333, 0.8333, 0.4918], ["Si", 0.1667, 1.0, 0.4918], ["Si", 0.3333, 0.3333, 0.4918], ["Si", 0.5, 0.6667, 0.4918], ["Si", 0.5, 0.1667, 0.4918], ["Si", 0.6667, 0.5, 0.4918], ["Si", 0.8333, 0.8333, 0.4918], ["Si", 0.6667, 1.0, 0.4918], ["Si", 0.8333, 0.3333, 0.4918], ["Si", 0.0, 0.6667, 0.4918], ["Si", 0.0, 0.1667, 0.4918], ["C", 0.1667, 0.6667, 0.478], ["C", 0.3333, 0.0, 0.478], ["C", 0.1667, 0.1667, 0.478], ["C", 0.3333, 0.5, 0.478], ["C", 0.5, 0.8333, 0.478], ["C", 0.5, 0.3333, 0.478], ["C", 0.6667, 0.6667, 0.478], ["C", 0.8333, 0.0, 0.478], ["C", 0.6667, 0.1667, 0.478], ["C", 0.8333, 0.5, 0.478], ["C", 0.0, 0.8333, 0.478], ["C", 0.0, 0.3333, 0.478], ["Si", 0.1667, 0.6667, 0.4364], ["Si", 0.3333, 0.0, 0.4364], ["Si", 0.1667, 0.1667, 0.4364], ["Si", 0.3333, 0.5, 0.4364], ["Si", 0.5, 0.8333, 0.4364], ["Si", 0.5, 0.3333, 0.4364], ["Si", 0.6667, 0.6667, 0.4364], ["Si", 0.8333, 0.0, 0.4364], ["Si", 0.6667, 0.1667, 0.4364], ["Si", 0.8333, 0.5, 0.4364], ["Si", 0.0, 0.8333, 0.4364], ["Si", 0.0, 0.3333, 0.4364], ["C", 1.0, 0.5, 0.4227], ["C", 0.1667, 0.8333, 0.4227], ["C", 0.0, 0.0, 0.4227], ["C", 0.1667, 0.3333, 0.4227], ["C", 0.3333, 0.6667, 0.4227], ["C", 0.3333, 0.1667, 0.4227], ["C", 0.5, 0.5, 0.4227], ["C", 0.6667, 0.8333, 0.4227], ["C", 0.5, 1.0, 0.4227], ["C", 0.6667, 0.3333, 0.4227], ["C", 0.8333, 0.6667, 0.4227], ["C", 0.8333, 0.1667, 0.4227], ["Si", 1.0, 0.5, 0.3811], ["Si", 0.1667, 0.8333, 0.3811], ["Si", 0.0, 0.0, 0.3811], ["Si", 0.1667, 0.3333, 0.3811], ["Si", 0.3333, 0.6667, 0.3811], ["Si", 0.3333, 0.1667, 0.3811], ["Si", 0.5, 0.5, 0.3811], ["Si", 0.6667, 0.8333, 0.3811], ["Si", 0.5, 1.0, 0.3811], ["Si", 0.6667, 0.3333, 0.3811], ["Si", 0.8333, 0.6667, 0.3811], ["Si", 0.8333, 0.1667, 0.3811], ["C", 0.1667, 0.6667, 0.3672], ["C", 0.3333, 0.0, 0.3672], ["C", 0.1667, 0.1667, 0.3672], ["C", 0.3333, 0.5, 0.3672], ["C", 0.5, 0.8333, 0.3672], ["C", 0.5, 0.3333, 0.3672], ["C", 0.6667, 0.6667, 0.3672], ["C", 0.8333, 0.0, 0.3672], ["C", 0.6667, 0.1667, 0.3672], ["C", 0.8333, 0.5, 0.3672], ["C", 0.0, 0.8333, 0.3672], ["C", 0.0, 0.3333, 0.3672], ["H", 0.1667, 0.6667, 0.3437], ["H", 0.3333, 0.0, 0.3437], ["H", 0.1667, 0.1667, 0.3437], ["H", 0.3333, 0.5, 0.3437], ["H", 0.5, 0.8333, 0.3437], ["H", 0.5, 0.3333, 0.3437], ["H", 0.6667, 0.6667, 0.3437], ["H", 0.8333, 0.0, 0.3437], ["H", 0.6667, 0.1667, 0.3437], ["H", 0.8333, 0.5, 0.3437], ["H", 0.0, 0.8333, 0.3437], ["H", 0.0, 0.3333, 0.3437], ["Si", 0.9987, 0.4983, 0.9996], ["Si", 0.1617, 0.8255, 0.9997], ["Si", 0.9955, 0.9957, 0.9987], ["Si", 0.1667, 0.3302, 0.9994], ["Si", 0.3296, 0.6627, 0.9992], ["Si", 0.3323, 0.1644, 0.9991], ["Si", 0.4975, 0.4975, 0.0013], ["Si", 0.6649, 0.8355, 0.0009], ["Si", 0.4977, 0.9988, 0.9991], ["Si", 0.6672, 0.3357, 0.0003], ["Si", 0.8284, 0.6609, 0.0007], ["Si", 0.8322, 0.1649, 0.9988], ["C", 0.1646, 0.663, 0.0141], ["C", 0.3299, 0.9964, 0.0133], ["C", 0.1642, 0.1627, 0.0131], ["C", 0.3319, 0.4978, 0.0137], ["C", 0.4974, 0.8318, 0.0137], ["C", 0.4989, 0.332, 0.014], ["C", 0.6644, 0.6662, 0.0131], ["C", 0.8321, 0.9995, 0.0141], ["C", 0.6657, 0.1669, 0.0126], ["C", 0.8327, 0.4987, 0.0141], ["C", 0.9962, 0.8287, 0.0133], ["C", 0.9992, 0.3313, 0.0126], ["Si", 0.1665, 0.6662, 0.0553], ["Si", 0.3325, 0.9991, 0.055], ["Si", 0.166, 0.1656, 0.0548], ["Si", 0.3329, 0.4996, 0.0553], ["Si", 0.4992, 0.8332, 0.0552], ["Si", 0.4993, 0.3325, 0.0554], ["Si", 0.6663, 0.6668, 0.0554], ["Si", 0.8334, 0.0003, 0.0553], ["Si", 0.6665, 0.1666, 0.0548], ["Si", 0.8336, 0.4999, 0.0555], ["Si", 0.9994, 0.8325, 0.0551], ["Si", 0.9999, 0.3328, 0.0547], ["C", 0.1667, 0.5, 0.0691], ["C", 0.3333, 0.8333, 0.0691], ["C", 0.1667, 1.0, 0.0691], ["C", 0.3333, 0.3333, 0.0691], ["C", 0.5, 0.6667, 0.0691], ["C", 0.5, 0.1667, 0.0691], ["C", 0.6667, 0.5, 0.0691], ["C", 0.8333, 0.8333, 0.0691], ["C", 0.6667, 1.0, 0.0691], ["C", 0.8333, 0.3333, 0.0691], ["C", 0.0, 0.6667, 0.0691], ["C", 0.0, 0.1667, 0.0691], ["Si", 0.1667, 0.5, 0.1107], ["Si", 0.3333, 0.8333, 0.1107], ["Si", 0.1667, 1.0, 0.1107], ["Si", 0.3333, 0.3333, 0.1107], ["Si", 0.5, 0.6667, 0.1107], ["Si", 0.5, 0.1667, 0.1107], ["Si", 0.6667, 0.5, 0.1107], ["Si", 0.8333, 0.8333, 0.1107], ["Si", 0.6667, 1.0, 0.1107], ["Si", 0.8333, 0.3333, 0.1107], ["Si", 0.0, 0.6667, 0.1107], ["Si", 0.0, 0.1667, 0.1107], ["C", 0.1667, 0.6667, 0.1246], ["C", 0.3333, 0.0, 0.1246], ["C", 0.1667, 0.1667, 0.1246], ["C", 0.3333, 0.5, 0.1246], ["C", 0.5, 0.8333, 0.1246], ["C", 0.5, 0.3333, 0.1246], ["C", 0.6667, 0.6667, 0.1246], ["C", 0.8333, 0.0, 0.1246], ["C", 0.6667, 0.1667, 0.1246], ["C", 0.8333, 0.5, 0.1246], ["C", 0.0, 0.8333, 0.1246], ["C", 0.0, 0.3333, 0.1246], ["Si", 0.1667, 0.6667, 0.1661], ["Si", 0.3333, 0.0, 0.1661], ["Si", 0.1667, 0.1667, 0.1661], ["Si", 0.3333, 0.5, 0.1661], ["Si", 0.5, 0.8333, 0.1661], ["Si", 0.5, 0.3333, 0.1661], ["Si", 0.6667, 0.6667, 0.1661], ["Si", 0.8333, 0.0, 0.1661], ["Si", 0.6667, 0.1667, 0.1661], ["Si", 0.8333, 0.5, 0.1661], ["Si", 0.0, 0.8333, 0.1661], ["Si", 0.0, 0.3333, 0.1661], ["C", 1.0, 0.5, 0.1798], ["C", 0.1667, 0.8333, 0.1798], ["C", 0.0, 0.0, 0.1798], ["C", 0.1667, 0.3333, 0.1798], ["C", 0.3333, 0.6667, 0.1798], ["C", 0.3333, 0.1667, 0.1798], ["C", 0.5, 0.5, 0.1798], ["C", 0.6667, 0.8333, 0.1798], ["C", 0.5, 1.0, 0.1798], ["C", 0.6667, 0.3333, 0.1798], ["C", 0.8333, 0.6667, 0.1798], ["C", 0.8333, 0.1667, 0.1798], ["Si", 1.0, 0.5, 0.2214], ["Si", 0.1667, 0.8333, 0.2214], ["Si", 0.0, 0.0, 0.2214], ["Si", 0.1667, 0.3333, 0.2214], ["Si", 0.3333, 0.6667, 0.2214], ["Si", 0.3333, 0.1667, 0.2214], ["Si", 0.5, 0.5, 0.2214], ["Si", 0.6667, 0.8333, 0.2214], ["Si", 0.5, 1.0, 0.2214], ["Si", 0.6667, 0.3333, 0.2214], ["Si", 0.8333, 0.6667, 0.2214], ["Si", 0.8333, 0.1667, 0.2214], ["C", 0.1667, 0.6667, 0.2353], ["C", 0.3333, 0.0, 0.2353], ["C", 0.1667, 0.1667, 0.2353], ["C", 0.3333, 0.5, 0.2353], ["C", 0.5, 0.8333, 0.2353], ["C", 0.5, 0.3333, 0.2353], ["C", 0.6667, 0.6667, 0.2353], ["C", 0.8333, 0.0, 0.2353], ["C", 0.6667, 0.1667, 0.2353], ["C", 0.8333, 0.5, 0.2353], ["C", 0.0, 0.8333, 0.2353], ["C", 0.0, 0.3333, 0.2353], ["H", 0.1667, 0.6667, 0.2588], ["H", 0.3333, 0.0, 0.2588], ["H", 0.1667, 0.1667, 0.2588], ["H", 0.3333, 0.5, 0.2588], ["H", 0.5, 0.8333, 0.2588], ["H", 0.5, 0.3333, 0.2588], ["H", 0.6667, 0.6667, 0.2588], ["H", 0.8333, 0.0, 0.2588], ["H", 0.6667, 0.1667, 0.2588], ["H", 0.8333, 0.5, 0.2588], ["H", 0.0, 0.8333, 0.2588], ["H", 0.0, 0.3333, 0.2588], ["O", 0.1424, 0.3188, 0.6391], ["O", 0.7153, 0.0605, 0.7371], ["O", 0.8719, 0.1179, 0.8033], ["O", 0.5666, 0.7637, 0.7535], ["N", 0.3446, 0.1632, 0.9609], ["Al", 0.8143, 0.3871, 0.6651], ["O", 0.8465, 0.034, 0.6885], ["O", 0.845, 0.1576, 0.6377], ["O", 0.3408, 0.3249, 0.7498], ["O", 0.3725, 0.0364, 0.9122], ["O", 0.8281, 0.1497, 0.9629], ["Al", 0.6904, 0.7376, 0.8411], ["N", 0.1746, 0.8376, 0.6418], ["O", 0.022, 0.1648, 0.7395], ["Al", 0.8747, 0.1964, 0.7151], ["O", 0.8558, 0.5429, 0.6867], ["Hf", 0.4739, 0.3815, 0.6704], ["Al", 0.0164, 0.748, 0.8754], ["Al", 0.0114, 0.1078, 0.7823], ["O", 0.7016, 0.7859, 0.8036], ["Al", 0.5067, 0.6763, 0.6666], ["O", 0.507, 0.5208, 0.6372], ["O", 0.3854, 0.7306, 0.8101], ["O", 0.6752, 0.4111, 0.8474], ["N", 0.9227, 0.9227, 0.7668], ["O", 0.9123, 0.314, 0.8534], ["O", 0.3533, 0.2099, 0.8519], ["O", 0.8566, 0.684, 0.6372], ["Al", 0.0648, 0.4715, 0.8697], ["Hf", 0.2155, 0.3034, 0.7136], ["O", 0.1626, 0.9153, 0.8597], ["N", 0.4883, 0.7937, 0.908], ["Hf", 0.3403, 0.3337, 0.939], ["Al", 0.708, 0.9609, 0.8109], ["O", 0.8009, 0.9555, 0.9084], ["Hf", 0.1738, 0.5149, 0.6694], ["Al", 0.7331, 0.7755, 0.765], ["O", 0.4419, 0.9377, 0.8593], ["O", 0.7529, 0.224, 0.6864], ["Al", 0.4322, 0.0213, 0.772], ["O", 0.0253, 0.6759, 0.7729], ["O", 0.3407, 0.1874, 0.6404], ["N", 0.2983, 0.9634, 0.803], ["Al", 0.4183, 0.9064, 0.8209], ["Hf", 0.0963, 0.8828, 0.7774], ["O", 0.6822, 0.1506, 0.9038], ["O", 0.7897, 0.7169, 0.7336], ["O", 0.6548, 0.6482, 0.9145], ["O", 0.9755, 0.8282, 0.6841], ["Hf", 0.5765, 0.198, 0.9318], ["Al", 0.4736, 0.2865, 0.7335], ["Al", 0.2483, 0.8429, 0.7184], ["Al", 0.8381, 0.4242, 0.8377], ["Al", 0.5541, 0.8893, 0.7281], ["O", 0.1701, 0.7503, 0.8985], ["Al", 0.7467, 0.603, 0.7038], ["N", 0.1503, 0.8187, 0.9608], ["O", 0.6749, 0.3577, 0.9639], ["O", 0.6625, 0.3461, 0.6412], ["Al", 0.2997, 0.9154, 0.883], ["O", 0.0396, 0.3161, 0.6916], ["N", 0.3467, 0.6724, 0.6424], ["Al", 0.8073, 0.7976, 0.8987], ["N", 0.3318, 0.6663, 0.9616], ["N", 0.4863, 0.992, 0.9608], ["Al", 0.9992, 0.1568, 0.66], ["N", 0.5164, 0.6016, 0.8575], ["O", 0.9558, 0.7857, 0.9111], ["N", 0.8912, 0.3868, 0.7999], ["Al", 0.368, 0.5709, 0.83], ["Al", 0.3391, 0.8298, 0.6632], ["Al", 0.4922, 0.8258, 0.9476], ["O", 0.6614, 0.8521, 0.9638], ["O", 0.6977, 0.9127, 0.8486], ["Al", 0.287, 0.41, 0.7769], ["O", 0.3563, 0.2192, 0.7003], ["Hf", 0.5057, 0.3878, 0.8688], ["O", 0.4183, 0.4957, 0.8023], ["O", 0.3373, 0.9655, 0.688], ["N", 0.1708, 0.6825, 0.6913], ["Al", 0.386, 0.7103, 0.7691], ["O", 0.8887, 0.3359, 0.7404], ["N", 0.1492, 0.9344, 0.7347], ["O", 0.3599, 0.4392, 0.9017], ["O", 0.4997, 0.9884, 0.6389], ["O", 0.5047, 0.4907, 0.9639], ["N", 0.5835, 0.0198, 0.7978], ["Hf", 0.0304, 0.5003, 0.765], ["Hf", 0.7261, 0.2051, 0.7716], ["Hf", 0.9713, 0.9465, 0.7222], ["N", 0.9965, 0.9978, 0.6399], ["Al", 0.9989, 0.309, 0.8192], ["O", 0.841, 0.7597, 0.8622], ["Al", 0.4857, 0.6261, 0.8972], ["O", 0.68, 0.8434, 0.6388], ["N", 0.3842, 0.8627, 0.7471], ["Al", 0.6593, 0.5154, 0.9407], ["Hf", 0.157, 0.6214, 0.9357], ["O", 0.0011, 0.5064, 0.9639], ["N", 0.3543, 0.4755, 0.6859], ["O", 0.1084, 0.0494, 0.807], ["O", 0.6784, 0.6826, 0.6788], ["Al", 0.8315, 0.0024, 0.9468], ["Al", 0.0151, 0.6804, 0.665], ["O", 0.106, 0.121, 0.6886], ["Hf", 0.6685, 0.024, 0.6668], ["N", 0.2346, 0.5324, 0.7589], ["Al", 0.3116, 0.984, 0.9491], ["N", 0.5199, 0.8415, 0.6883], ["O", 0.8203, 0.6536, 0.963], ["Hf", 0.1997, 0.0183, 0.6677], ["O", 0.595, 0.4294, 0.7091], ["N", 0.9727, 0.9725, 0.9613], ["O", 0.9777, 0.5789, 0.8586], ["N", 0.547, 0.2058, 0.7577], ["N", 0.9917, 0.498, 0.6435], ["O", 0.1896, 0.334, 0.9637], ["Al", 0.2394, 0.0555, 0.8311], ["O", 0.1799, 0.474, 0.8409], ["Al", 0.9844, 0.8169, 0.949], ["Al", 0.8385, 0.822, 0.6566], ["Hf", 0.6263, 0.9675, 0.8847], ["O", 0.1194, 0.2936, 0.7938], ["O", 0.1066, 0.4736, 0.9058], ["N", 0.553, 0.3602, 0.9137]]}, "definitions": "The barrier for holes is the channel's valence edge less the insulator's, and that for electrons is the insulator's conduction edge less the channel's. By our own rule, the glass's valence edge passes over one filled level for every 20 anions, which in oxides usually puts it 0.2 to 0.7 eV under the highest, and with nitrogen can put it further. Its conduction edge passes over up to as many empty levels that are spread over fewer than ten atoms.", "run_times": ["r²SCAN and HSE06 on the channel's crystal (8 atoms): 8 s on 16 vCPUs (Intel Xeon).", "melt, quench and vibrations of the glass with PET-MAD, 6 runs (122 atoms): 1,788 to 2,610 s each on 4 vCPUs (AMD EPYC, Intel Xeon).", "r²SCAN relaxation of the glass in the DFT code, 6 runs (122 atoms): 153 to 693 s each on 16 vCPUs (AMD EPYC).", "levels of the glass in the DFT code, once with HSE06 and twice with dielectric-dependent PBE0, 6 runs (122 atoms): 315 to 506 s each on 16 vCPUs (AMD EPYC).", "melt and quench of the insulator on the channel with PET-MAD, 10 runs (293 atoms): 1,330 to 4,044 s each on 16 vCPUs (AMD EPYC).", "r²SCAN relaxation of the stack in the DFT code, 10 runs (389 atoms): 214 to 770 s each on 16 vCPUs (AMD EPYC, Intel Xeon)."]}